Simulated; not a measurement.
{"formula": "ZrTe0.75S2.25", "space_group": "P2_1/m", "property": "random alloy", "of": {"alloy": "Zr(Te1-xSx)3", "x": 0.75}, "method": {"name": "r²SCAN+rVV10 on a special quasirandom cell of 80 atoms, at 0 K and without the entropy of mixing; the gap is HSE06's without spin–orbit coupling, self-consistent on one k-point, plus what a dense mesh adds in the end members, and with degenerate band edges averaged", "program": "The DFT code, and icet 4.0 for the arrangement", "known_error": "In our tests on 150 semiconductors to which it gave 1 to 4 eV, HSE06 missed the measured gap by 0.3 eV on average, and was up to about 1 eV too narrow in ionic ones."}, "notes": ["A point with no name holds a band edge of an end member, and in the alloy may lie on a valley's slope.", "The distances are means over each shared site's 1 or 4 nearest atoms.", "Te is spread evenly over 3 kinds of site, though real atoms may prefer one.", "Coordinates of k are in the reciprocal axes of the conventional cell."], "structure": {"cell": {"a": 5.351, "b": 3.716, "c": 9.649, "beta": 96.61}, "sites": [["Zr", "2e", 0.2186, 0.25, 0.349], [{"Te": 0.25, "S": 0.75}, "2e", 0.0246, 0.25, 0.819], [{"Te": 0.25, "S": 0.75}, "2e", 0.6111, 0.25, 0.8208], [{"Te": 0.25, "S": 0.75}, "2e", 0.7391, 0.25, 0.448]], "relaxed_in": "r²SCAN+rVV10", "starting_structure": "one between the relaxed ZrTe3 and ZrS3, both begun in the structure of ZrTe3, which is a measured one from the Crystallography Open Database"}, "values": {"band_gap_eV": 1.18, "band_gap_with_spin_orbit_eV": 1.13, "gap_type": "indirect", "valence_top_at": "Γ", "conduction_bottom_at": "zone-boundary point k = (0, 0, 0.5)", "least_direct_gap_eV": 1.28, "gaps_to_the_conduction_edge_at_other_points_eV": {"near k = (0.11, 0, −0.3)": 1.26, "zone-boundary point k = (0.5, 0, 0)": 1.35, "near k = (0.22, 0, −0.02)": 1.48}, "bowing_at_this_x_eV": null, "end_members_gaps_in_this_structure_eV": {"ZrS3": 1.98}, "mixing_energy_meV_per_atom": 47.2, "interaction_parameter_eV_per_shared_site": 0.336, "formation_energy_eV_per_atom": -1.24, "density_g_per_cm3": 4.51, "volume_Å3_per_atom": 23.82, "volume_above_vegards_law_percent": 4.1, "mean_nearest_neighbour_distances_Å": {"Zr–Te": 2.91, "Zr–S": 2.72, "Te–Te": 2.69, "Te–S": 2.42, "S–S": 2.08}}, "ground_state": {"method": "r²SCAN+rVV10", "program": "dft", "energy_above_hull_meV_per_atom": 130}, "notes_on_the_results": {"notes": ["The gap with spin–orbit coupling is HSE06's, less the 0.05 eV that the coupling takes from r²SCAN+rVV10's gap in this cell.", "The bowing has no value, since ZrTe3 has no gap in this structure.", "Among measured and predicted phases the hull is of ZrS2 (P-3m1), ZrS3 (P2_1/m) and Te, and lies 83 meV per atom below the end members in this structure, from which the mixing energy is taken.", "The structure is the supercell's average, in ZrTe3's symmetry, and the atoms lie up to 0.49 Å from its sites. A learned potential took the relaxation's first steps, and DFT finished it.", "The formation energy is relative to ω-Zr (lower in r²SCAN+rVV10 than its usual form), orthorhombic S₈ and trigonal Te."]}, "run_times": {"this_property": ["r²SCAN+rVV10 single point, 4 runs (8 atoms): from 11 s (150 k-points, spin-polarised, light settings) to 19 s (40 k-points, spin-polarised) on 4 vCPUs, summing to 55 s.", "r²SCAN+rVV10 relaxation (8 atoms, 168 k-points, 10 steps): 29 s on 16 vCPUs (Intel Xeon).", "r²SCAN+rVV10 relaxation (8 atoms, 392 k-points, 6 steps): 37 s on 4 vCPUs (AMD EPYC 9R45).", "r²SCAN+rVV10 single point with band energies (8 atoms, 192 k-points, bands at 282 k-points): 3 s on one H100 GPU.", "r²SCAN+rVV10 single point with density of states (8 atoms, 80 k-points, 640-point k-mesh for the density of states): 23 s on 4 vCPUs (Intel Xeon Gold 6455B).", "r²SCAN+rVV10+SOC single point with density of states (8 atoms, 80 k-points, 640-point k-mesh for the density of states): 25 s on 16 vCPUs (AMD EPYC).", "The learned potential PET-MAD, first guess at the structure, which DFT may not use (8 atoms): 13 s on 4 vCPUs (AMD EPYC).", "r²SCAN+rVV10 single point, 4 runs (8 atoms): from 7 s to 11 s (both of those: 80 k-points) on 4 vCPUs (AMD EPYC), summing to 34 s.", "r²SCAN+rVV10 relaxation, 2 runs (8 atoms): 7 s (40 k-points, 4 steps) and 10 s (60 k-points, 8 steps) on 4 vCPUs (AMD EPYC).", "r²SCAN+rVV10 relaxation, 3 runs: from 8 s (8 atoms, 210 k-points, 3 steps) to 1.8 min (80 atoms, 2×2×2 k-mesh, 7 steps) on 16 vCPUs (AMD EPYC), summing to 2.1 min.", "r²SCAN+rVV10 single point with band energies, 2 runs: 6 s (8 atoms, 60 k-points, bands at 125 k-points) and 23 s (80 atoms, 1 k-point, bands at 5 k-points) on 16 vCPUs (AMD EPYC).", "r²SCAN+rVV10 single point with band energies, 3 runs (8 atoms): from 5 s (60 k-points, bands at 10 k-points) to 7 s (60 k-points, bands at 38 k-points) on 4 vCPUs (AMD EPYC), summing to 17 s.", "The learned potential PET-MAD, relaxations of the shaken end members, with the choice of their supercell (80 atoms): 52 s on 4 vCPUs (AMD EPYC).", "HSE06 single point with band energies, 3 runs (8 atoms, bands at 8 k-points): from 15 s (10 k-points) to 23 s (72 k-points) on 16 vCPUs (AMD EPYC), summing to 54 s.", "icet and the learned potential PET-MAD, search for a special quasirandom structure, and its relaxation to start DFT from (80 atoms): 93 s on 4 vCPUs (AMD EPYC).", "r²SCAN+rVV10+SOC single point with band energies (8 atoms, 10 k-points, bands at 8 k-points): 9 s on 4 vCPUs (AMD EPYC).", "r²SCAN+rVV10+SOC single point with band energies (80 atoms, 1 k-point, bands at 2 k-points): 64 s on 16 vCPUs (AMD EPYC).", "HSE06 single point with unfolded bands (80 atoms, 1 k-point, bands at 5 k-points): 26 min on 16 vCPUs (AMD EPYC).", "Together these used 8.8 vCPU-hours and 3 s of an H100.", "Of these, the runs added for a random alloy's supercell (methods run: r²SCAN+rVV10, a learned potential, HSE06, r²SCAN+rVV10+SOC) used 8.7 vCPU-hours and 3 s of an H100.", "A calculation may also rest on runs that weren't added for it.", "Its runs, timed or not, include those on its pure end members."]}}